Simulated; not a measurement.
{"formula": "Ca7SnGe2N2", "space_group": "Cmmm", "property": "relaxed structure and formation energy", "method": {"name": "r²SCAN", "program": "dft", "known_error": "On alloys and other crystals with few anions or none in our tests, it missed measured formation enthalpies by 0.05 eV per atom and volumes by 1.5% on average. Its competing phases and elements may have used any of our builds. Put on one zero, their energies agreed within 0.13 meV per atom in nine of ten, but about one magnetic run in fifty ended in another state."}, "notes": ["A learned potential took the relaxation's first steps, and DFT finished it. No distortion of lower symmetry was looked for, except any that an order of spins or orbitals brings, so the crystal may be unstable against one.", "The values with spin–orbit coupling rest on a further run, with no atom moved. All the others leave it out.", "The hull is built from a list of measured and predicted phases of these elements, in the same method. Most of those were relaxed by a learned potential and then loosely by DFT, which in a few left the potential's cell as it was.", "The states at the Fermi level are averaged over about 0.1 eV.", "A label such as Ca1 counts that element's sites, in the structure's order.", "Our list of phases has no other structure of this formula, so none was compared."], "values": {"formation_energy_eV_per_atom": -0.878, "energy_above_hull_meV_per_atom": 13, "cohesive_energy_eV_per_atom": 3.81, "band_gap_eV": 0.0, "states_at_fermi_level_per_eV_per_atom": 0.19, "unenhanced_sommerfeld_coefficient_mJ_per_K2_per_mol_of_atoms": 0.46, "density_g_per_cm3": 3.47, "volume_Å3_per_atom": 22.83, "magnetic_order": "none", "formation_energy_with_spin_orbit_eV_per_atom": -0.879, "band_gap_with_spin_orbit_eV": 0.0, "states_at_fermi_level_with_spin_orbit_per_eV_per_atom": 0.19, "dimensions_of_bonding": 3, "is_polar": false, "nearest_neighbours_Å": {"Ca–N": 2.26, "Ge–Ge": 2.92, "Ca–Sn": 3.35}, "neighbours": {"Ca1": "2 N at 2.51 Å (180° apart), 8 Ca at 3.37 Å and 4 Sn at 3.40 Å", "Ca2": "1 N at 2.26 Å, 6 Ge (2 at 3.13 and 4 at 3.42 Å) and 6 Ca (2 at 3.30, 2 at 3.38 and 2 at 3.43 Å)", "Ca3 and Ca4": "2 N at 2.39 to 2.43 Å (172 to 174° apart), 8 Ca at 3.37 to 3.43 Å, 2 Sn at 3.35 to 3.39 Å and 2 Ge at 3.63 Å", "Sn": "12 Ca (4 at 3.35, 4 at 3.39 and 4 at 3.40 Å) [cuboctahedron]", "Ge": "2 Ge at 2.92 Å and 10 Ca (2 at 3.13, 4 at 3.42 and 4 at 3.63 Å)", "N": "6 Ca at 2.26 to 2.51 Å [NCa₆ octahedron, uneven bonds, angles 86 to 94°]"}, "lowest_mixture_of_other_formulas": [{"formula": "Ca7Ge3N2", "space_group": "Cmmm", "share_of_atoms": 0.5, "formation_energy_eV_per_atom": -0.856, "structure_is_from": "Alexandria"}, {"formula": "Ca7Sn2GeN2", "space_group": "Cmmm", "share_of_atoms": 0.5, "formation_energy_eV_per_atom": -0.926, "structure_is_from": "OQMD"}], "energy_above_that_mixture_meV_per_atom": 13}, "structure": {"cell": {"a": 4.781, "b": 23.637, "c": 4.848}, "sites": [["Ca", "2a", 0, 0, 0], ["Ca", "4i", 0, 0.2017, 0], ["Ca", "4i", 0, 0.3994, 0], ["Ca", "4j", 0, 0.0992, 0.5], ["Sn", "2c", 0.5, 0, 0.5], ["Ge", "4j", 0, 0.2853, 0.5], ["N", "4i", 0, 0.1062, 0]], "relaxed_in": "r²SCAN", "before_relaxation": {"source": "a calculated one from the Open Quantum Materials Database", "space_group": "Cmmm", "cell": {"a": 4.799, "b": 23.738, "c": 4.856}, "sites": [["Ca", "2a", 0, 0, 0], ["Ca", "4i", 0, 0.2013, 0], ["Ca", "4i", 0, 0.3997, 0], ["Ca", "4j", 0, 0.0982, 0.5], ["Sn", "2c", 0.5, 0, 0.5], ["Ge", "4j", 0, 0.2858, 0.5], ["N", "4i", 0, 0.1056, 0]]}}, "notes_on_the_results": {"notes": ["The formation energy is relative to fcc Ca, grey Sn, diamond Ge and N₂ molecules.", "No moments survive from a start with parallel spins."]}, "run_times": {"relaxation_and_ground_state": ["The learned potential PET-MAD, first guess at the structure, which DFT may not use (12 atoms): 13 s on 4 vCPUs (AMD EPYC).", "r²SCAN single point, 2 runs (12 atoms): 10 s (30 k-points, spin-polarised) and 13 s (200 k-points, light settings) on 4 vCPUs (AMD EPYC).", "r²SCAN single point, 2 runs (12 atoms): 11 s (200 k-points, spin-polarised, light settings) and 13 s (384 k-points) on 16 vCPUs (AMD EPYC).", "r²SCAN relaxation (12 atoms, 160 k-points, 6 steps): 15 s on 16 vCPUs (AMD EPYC).", "r²SCAN single point with band energies (12 atoms, 160 k-points, bands at 150 k-points): 12 s on 16 vCPUs (AMD EPYC).", "r²SCAN single point with density of states (12 atoms, 72 k-points, 576-point k-mesh for the density of states): 8 s on 16 vCPUs (AMD EPYC).", "r²SCAN+SOC single point with density of states (12 atoms, 72 k-points, 576-point k-mesh for the density of states): 31 s on 16 vCPUs (AMD EPYC).", "Together these used 26 vCPU-minutes."]}}